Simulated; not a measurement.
{"formula": "YGa2Al", "space_group": "P4/mmm", "property": "optical response and colour of a metal", "method": {"name": "r²SCAN", "program": "dft", "known_error": "In our tests on 21 metals, its reflectance near 633 nm missed the measured one by 4 percentage points in the median, but by 19 to 28 in copper, TiN and AuAl₂, and in an earlier test by 38 in VN."}, "notes": ["The spectrum is that of independent particles, without local fields or spin–orbit coupling. The free electrons' damping isn't calculated, but taken as 0.1 eV. The transitions between bands are smeared by 0.1 eV, and their lifetimes, which would smooth peaks and dips, are left out.", "A reflectance is a flat surface's at normal incidence, and the colour is that of its mirror reflection in daylight. They and ε are means over polarisations. The film is free-standing and has that mean ε, and the sunlight is AM1.5G. The sphere is far smaller than the wavelength, and a value for a range is a mean over photon energy.", "The lowest plasmon is taken as the first energy at which ε₁ rises through zero with an ε₂ under 2, or under 5 if that zero is sharp. The strongest peak of energy loss can lie far higher. Over 8 eV ε₁ often grazes zero, so the plasmon can be many eV wide, and another zero could have counted. Its energy hasn't been tested against measurement."], "structure": {"cell": {"a": 4.276, "c": 4.171}, "sites": [["Y", "1a", 0, 0, 0], ["Ga", "2e", 0, 0.5, 0.5], ["Al", "1c", 0.5, 0.5, 0]], "relaxed_in": "r²SCAN", "starting_structure": "a calculated one from the Alexandria database"}, "values": {"unscreened_plasma_energy_of_free_electrons_eV": 6.71, "polarisation_of_plasmon_and_onset": "none, as they are those of the mean ε", "lowest_plasmon_eV": 14.48, "interband_onset_eV": null, "reflectance_percent": {"450 nm": 70, "550 nm": 70, "633 nm": 68, "650 nm": 67}, "permittivity_at_633_nm": {"ε1": -7.4, "ε2": 41}, "interband_ε2": {"0.5 eV": 32, "0.75 eV": 12, "1 eV": 13, "1.25 eV": 21, "1.5 eV": 40, "2 eV": 40, "3 eV": 14, "5 eV": 6.8}, "plasmonic_quality_−ε1/ε2_at_633_nm": 0.18, "colour_CIELAB": {"L*": 87, "a*": -2, "b*": 0, "C*": 2}, "sunlight_absorbed_by_an_opaque_piece_percent": 32, "daylight_through_a_10_nm_film_percent": 11, "width_of_hyperbolic_range_eV": 0.0, "absorption_of_a_small_sphere_in_water_um2_per_um3": {"400 to 700 nm": 9.4, "700 to 1350 nm": 4.3}, "mean_interband_ε2_from_800_to_2500_nm": 21}, "ground_state": {"method": "r²SCAN", "program": "dft", "energy_above_hull_meV_per_atom": 84, "magnetic_order": "none"}, "notes_on_the_results": {"notes": ["The mean ε₁ first rises through zero at 1.14 eV, but with an ε₂ of 19 that is too damped to count as a plasmon. The lowest zero that is sharp, or has little loss, is the plasmon at 14.48 eV.", "Up to 8 eV, the mean ε₂ of the transitions between bands has a local peak of 42 at 1.7 eV. It is already over 1 at 0.3 eV, the lowest energy that is looked at, so no onset is given. A clear window, in which it stays under 1 just above the plasmon, is looked for only where the plasmon lies under 5 eV.", "Between 0.5 and 5 eV, a small sphere of it in water absorbs with its most prominent peak at 1.12 eV, where its cross-section for each volume is 6.5 μm² per μm³ and ε is −4.2 + 18i for the polarisation that absorbs most. By 5 eV that cross-section has risen further, to 78. The sphere's plasmon needs ε₁ near −3.5 and a small ε₂.", "From 1.69 eV to 1.75 eV, ε₁ is negative for one polarisation and positive for another, and that is the widest of several such stretches. But to count as hyperbolic it has to be larger in size than ε₂ in both, and no such range is 0.05 eV wide. Within that stretch it comes nearest at 1.72 eV, where ε is 1.2 + 43i across c and −1.4 + 42i along c."]}, "run_times": {"this_property": ["r²SCAN single point with independent-particle optics (4 atoms, 700 k-points, 175-point k-mesh for the optics, 49 bands, k·p interpolation between the k-points): 28 s on 4 vCPUs (AMD EPYC)."]}}